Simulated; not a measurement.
{"material": "Pt on InGaP₂(001)", "family": "semiconductors under one contact", "design": {"semiconductor": "InGaP2", "face": "(001)", "contact": "Pt"}, "name": "Pt on InGaP₂(001)", "semiconductor": "InGaP2", "semiconductor_face": "(001)", "contact": "Pt", "contact_structure": "fcc", "contact_space_group": "Fm-3m", "spin": "none, so any magnetic order is left out", "terminating_element": null, "segregated_element": null, "method": "Periodic cells of alternating semiconductor and contact, each with two interfaces and its own orientation of the contact, which takes the strain. The learned potential PET-MAD chose each cell's endings and arrangement. Our DFT code then relaxed all but the semiconductor's middle in r²SCAN (PAW, 480 eV). A barrier joins r²SCAN's Fermi level to the bulk's HSE06 band edges through the electrostatic potential in that middle, with spin–orbit coupling in the valence edge. It and the interface energy are means of the cell's two interfaces. The interface energy is against the bulk semiconductor and the strained contact, whose strain energy is the learned potential's, at the chemical potentials given, which are in the middle of any range that is left free, and against the pure element for any added atoms. That with no reservoir has each cell at the potentials that favour it least, of those that the two crystals allow with the difference between the two mixed elements held as given. A relaxation has settled once its forces are under 0.12 eV/Å and the next step promises under 0.03 eV, or once they are under 0.35 eV/Å and two steps have gained under 0.03 eV.", "check_against_measurements": {"summary": "The calculated electron barriers were compared with 84 published values, for cleanly laid metals and a few silicides on 16 semiconductors, and their difference between two semiconductors under one contact was 0.42 eV off (root mean square), or 0.38 eV without two partly finished cases. Diamond, SiC, GaN and ZnO were then set aside, as their barriers had been 0.6 to 1.2 eV off in separate checks of changing the contact, and on the other eleven it was 0.30 eV off, against 0.58 eV for predicting none, with barriers that were 0.16 eV too low on average, and nearly 0.4 eV on ZnS, ZnTe and CdTe. The difference between two contacts on one III–V crystal was worse than predicting none, and so was that between two nitrides or other such compounds on Si or Ge. On Ge, counting a later comparison, six of the seven contacts that were calculated under 0.35 eV measure 0.49 to 0.60. The ordered alloys, InAs, GaSb, AlSb, AlP, BP, BAs, BeTe, CdSe, the polar faces of CdS, compound contacts on any of these but Si and Ge, hole barriers, interface energies and the effect of changing the face are unchecked.", "properties": {"electron barrier": {"bar": "missed, with an error in a change of 0.42 eV, against a bar of 0.40 and 1.50 for predicting no change, once two partly finished cases are counted", "least_change_taken_as_resolved": "0.45 eV"}}, "failed": {"a barrier's change between two contacts on one III–V crystal": "an error in a change of 0.22 eV, against a bar of 0.40 and 0.17 for predicting no change", "a barrier's change between two nitrides or other such compounds on Si or Ge": "an error in a change of 0.36 eV, against a bar of 0.40 and 0.26 for predicting no change"}}, "notes": ["every interface is clean and at 0 K; the search lets the outer 3 to 4 Å of each crystal mix, which for a reactive metal can take up most or all of the contact, as that may be only 11 Å thick", "the search is short and can miss the lowest arrangement, and the barriers have no image lowering or band bending", "the k-mesh is shifted to leave out the zone's centre, so states at a band's very edge aren't sampled; a negative barrier means that the Fermi level lies in the band, and its size is rough", "VASP supplied the band edges' small steps from the k-mesh to the true extrema, and the spin–orbit shift", "the two mixed elements' chemical potentials differ as the energies of formation of InP and GaP do, or as nearly as the contact allows", "InGaP₂ is an ordered crystal, which stands for the alloy with equal parts"], "caution": "Some of these results are doubtful; see the notes after them.", "electron_barrier_eV": 0.96, "hole_barrier_eV": 0.77, "hse06_band_gap_eV": 1.73, "interface_energy_J_per_m2": null, "interface_energy_with_no_reservoir_J_per_m2": null, "values_are": "means over the cells", "cells_without_a_result": 0, "barrier_standard_error_eV": 0.1, "barrier_standard_error_is": "from the difference between a cell's two interfaces", "chemical_potentials_against_the_elements_eV": {"In": -0.35, "Ga": -0.64, "P": -0.35, "Pt": 0.0}, "cells": [{"contact_face": "(100)", "contact_strains_percent": [1.6, 1.6], "area_angstrom2": 80.1, "formula": "Ga20In21P45Pt69", "electron_barrier_eV": 1.08, "hole_barrier_eV": 0.65, "interface_energy_J_per_m2": null, "rough_electron_barriers_at_the_semiconductors_upper_and_lower_faces_from_the_field_in_its_middle_eV": [0.88, 1.28], "k_mesh": [4, 4, 1], "largest_force_eV_per_angstrom": 0.081, "relaxation_settled": true, "thickest_mixed_layer_angstrom": 5.7, "contact_atoms": 69, "contact_atoms_over_3.6_angstrom_from_the_semiconductors": 21, "structure_from_the_learned_potential": {"lattice_angstrom": [[4.002, 8.004, 0.0], [-8.004, 4.002, 0.0], [-2.986, 1.418, 37.483]], "species": ["Pt", "Pt", "Pt", "Pt", "Pt", "Pt", "Pt", "Pt", "Pt", "Pt", "P", "P", "P", "P", "P", "Pt", "Pt", "Pt", "Pt", "Pt", "Pt", "Pt", "Pt", "Pt", "In", "In", "In", "In", "In", "P", "P", "P", "P", "P", "Ga", "Ga", "Ga", "Ga", "Ga", "P", "P", "P", "P", "P", "In", "In", "In", "In", "In", "P", "P", "P", "P", "P", "Ga", "Ga", "Ga", "Ga", "Ga", "P", "P", "P", "P", "P", "In", "In", "In", "In", "In", "P", "P", "P", "P", "P", "Ga", "Ga", "Ga", "Ga", "Ga", "P", "P", "P", "P", "P", "In", "In", "In", "In", "In", "P", "P", "P", "P", "P", "Pt", "Pt", "Ga", "Pt", "Ga", "Pt", "Pt", "Ga", "Pt", "Pt", "Ga", "Pt", "Pt", "Pt", "In", "Ga", "P", "Pt", "P", "P", "P", "Pt", "Pt", "Pt", "Pt", "Pt", "Pt", "Pt", "Pt", "Pt", "P", "Pt", "Pt", "Pt", "Pt", "Pt", "Pt", "Pt", "Pt", "Pt", "Pt", "Pt", "Pt", "Pt", "Pt", "Pt", "Pt", "Pt", "Pt", "Pt", "Pt", "Pt", "Pt", "Pt", "Pt", "Pt", "Pt", "Pt", "Pt", "Pt", "Pt"], "cartesian_positions_angstrom": [[-7.082, 3.596, -14.791], [-0.924, 8.433, -14.809], [-3.634, 8.855, -14.661], [-4.369, 3.164, -14.651], [-6.745, 6.405, -14.628], [-1.252, 5.622, -14.651], [1.607, 5.239, -14.606], [-1.607, 2.782, -14.611], [1.993, 8.017, -14.49], [-4.0, 6.012, -14.404], [-0.003, 4.013, -13.429], [0.194, 8.113, -12.95], [3.788, 7.918, -12.943], [-4.034, 4.386, -12.76], [-3.972, 7.645, -12.765], [-0.008, 1.995, -12.054], [-0.001, 6.028, -12.063], [-1.948, 4.018, -11.93], [1.943, 4.0, -11.935], [-6.066, 3.905, -11.875], [-1.946, 8.12, -11.868], [-3.931, 2.101, -11.853], [-4.084, 9.926, -11.853], [1.991, 8.014, -11.54], [-6.025, 5.996, -10.077], [-1.977, 6.026, -10.076], [-2.005, 10.02, -9.897], [-1.949, 2.152, -9.87], [1.946, 5.871, -9.872], [-4.003, 6.008, -8.457], [0.06, 2.022, -8.304], [-0.061, 5.988, -8.305], [-3.992, 2.022, -8.295], [-4.017, 9.992, -8.294], [-4.004, 4.043, -7.053], [-3.994, 7.972, -7.053], [-0.002, 0.012, -7.014], [0.004, 4.005, -6.991], [0.007, 7.999, -7.015], [-5.992, 4.011, -5.717], [2.021, 3.997, -5.71], [2.003, 8.004, -5.705], [-2.013, 4.007, -5.71], [-2.005, 7.995, -5.717], [-2.001, 10.005, -4.164], [-6.003, 6.003, -4.164], [2.001, 6.003, -4.164], [-2.001, 2.001, -4.164], [-2.001, 6.003, -4.164], [0.0, 10.005, -2.616], [-4.002, 6.003, -2.616], [-4.002, 10.005, -2.616], [0.0, 2.001, -2.616], [0.0, 6.003, -2.616], [-4.002, 4.002, -1.308], [-4.002, 8.004, -1.308], [0.0, 0.0, -1.308], [0.0, 4.002, -1.308], [0.0, 8.004, -1.308], [-6.003, 4.002, 0.0], [2.001, 4.002, 0.0], [2.001, 8.004, 0.0], [-2.001, 4.002, 0.0], [-2.001, 8.004, 0.0], [-2.001, 10.005, 1.549], [-6.003, 6.003, 1.549], [2.001, 6.003, 1.549], [-2.001, 2.001, 1.549], [-2.001, 6.003, 1.549], [0.0, 10.005, 3.098], [-4.002, 6.003, 3.098], [-4.002, 10.005, 3.098], [0.0, 2.001, 3.098], [0.0, 6.003, 3.098], [-4.002, 4.002, 4.406], [-4.002, 8.004, 4.406], [0.0, 0.0, 4.406], [0.0, 4.002, 4.406], [0.0, 8.004, 4.406], [-5.989, 3.99, 5.656], [1.986, 4.113, 5.718], [1.986, 7.962, 5.73], [-2.005, 3.97, 5.746], [-1.987, 7.945, 5.71], [-5.984, 6.046, 7.11], [-1.993, 9.988, 7.195], [-2.002, 1.938, 7.301], [-2.022, 5.964, 7.332], [1.918, 6.048, 7.438], [0.103, 1.804, 8.707], [-4.113, 6.007, 8.76], [-3.926, 10.11, 8.791], [-4.005, 2.052, 8.888], [-0.124, 6.044, 9.018], [-7.236, 3.938, 9.927], [-4.179, 4.085, 9.959], [-0.852, 8.019, 10.053], [-3.25, 9.008, 10.639], [-1.864, 3.595, 10.751], [-4.659, 6.746, 10.86], [0.455, 2.567, 10.888], [-1.219, 0.755, 11.088], [-0.201, 5.276, 11.325], [-3.536, 1.839, 11.387], [2.359, 5.079, 11.45], [-5.653, 4.292, 12.203], [1.387, 7.267, 12.287], [-1.482, 7.733, 12.421], [-3.068, 5.517, 12.761], [-2.421, 10.036, 12.77], [-6.543, 6.293, 12.955], [-4.597, 7.64, 13.491], [-0.167, 5.054, 13.625], [-3.325, 2.345, 13.621], [3.016, 7.458, 13.828], [-7.211, 4.693, 14.594], [-1.794, 3.764, 14.755], [-4.506, 4.033, 14.724], [-0.983, 9.266, 14.811], [-1.334, 6.552, 14.9], [-3.712, 9.888, 14.891], [0.951, 3.469, 14.888], [1.434, 6.204, 14.998], [1.882, 9.014, 15.096], [-4.178, 7.113, 15.719], [-0.226, 5.015, 16.986], [-0.529, 2.229, 16.954], [3.061, 7.43, 17.013], [-5.388, 8.631, 16.986], [-3.024, 5.414, 16.859], [-3.397, 2.642, 16.942], [0.194, 7.82, 17.022], [-5.785, 5.788, 16.76], [-2.155, 11.057, 16.895], [-2.548, 8.255, 16.867], [-1.805, 3.84, 18.896], [1.816, 9.062, 18.884], [1.39, 6.22, 18.918], [0.992, 3.419, 18.898], [-4.588, 4.227, 18.875], [-0.994, 9.441, 18.907], [-1.418, 6.643, 18.91], [-7.335, 4.645, 18.87], [-3.754, 9.836, 18.906], [-4.218, 7.023, 18.925], [-3.379, 2.649, 20.86], [0.176, 7.858, 20.865], [-0.205, 5.022, 20.873], [-0.534, 2.246, 20.841], [-2.152, 11.043, 20.84], [-2.576, 8.231, 20.851], [-2.999, 5.433, 20.79], [2.998, 7.435, 20.777], [-5.449, 8.599, 20.828], [-5.796, 5.834, 20.865]]}, "structure_relaxed_in_r2scan": {"lattice_angstrom": [[4.002, 8.004, 0.0], [-8.004, 4.002, 0.0], [-2.976, 1.426, 37.463]], "species": ["Pt", "Pt", "Pt", "Pt", "Pt", "Pt", "Pt", "Pt", "Pt", "Pt", "P", "P", "P", "P", "P", "Pt", "Pt", "Pt", "Pt", "Pt", "Pt", "Pt", "Pt", "Pt", "In", "In", "In", "In", "In", "P", "P", "P", "P", "P", "Ga", "Ga", "Ga", "Ga", "Ga", "P", "P", "P", "P", "P", "In", "In", "In", "In", "In", "P", "P", "P", "P", "P", "Ga", "Ga", "Ga", "Ga", "Ga", "P", "P", "P", "P", "P", "In", "In", "In", "In", "In", "P", "P", "P", "P", "P", "Ga", "Ga", "Ga", "Ga", "Ga", "P", "P", "P", "P", "P", "In", "In", "In", "In", "In", "P", "P", "P", "P", "P", "Pt", "Pt", "Ga", "Pt", "Ga", "Pt", "Pt", "Ga", "Pt", "Pt", "Ga", "Pt", "Pt", "Pt", "In", "Ga", "P", "Pt", "P", "P", "P", "Pt", "Pt", "Pt", "Pt", "Pt", "Pt", "Pt", "Pt", "Pt", "P", "Pt", "Pt", "Pt", "Pt", "Pt", "Pt", "Pt", "Pt", "Pt", "Pt", "Pt", "Pt", "Pt", "Pt", "Pt", "Pt", "Pt", "Pt", "Pt", "Pt", "Pt", "Pt", "Pt", "Pt", "Pt", "Pt", "Pt", "Pt", "Pt", "Pt"], "cartesian_positions_angstrom": [[-7.014, 3.568, -14.789], [-0.989, 8.449, -14.799], [-3.656, 8.875, -14.643], [-4.361, 3.144, -14.624], [-6.728, 6.393, -14.635], [-1.285, 5.622, -14.637], [1.586, 5.269, -14.626], [-1.603, 2.758, -14.626], [1.997, 8.014, -14.502], [-4.006, 6.006, -14.314], [-0.003, 4.006, -13.441], [0.207, 8.134, -12.988], [3.789, 7.896, -12.984], [-4.046, 4.356, -12.723], [-3.958, 7.668, -12.74], [-0.019, 1.969, -12.1], [0.015, 6.053, -12.111], [-1.931, 4.023, -11.951], [1.931, 3.994, -11.963], [-6.074, 3.916, -11.842], [-1.936, 8.104, -11.847], [-3.936, 2.081, -11.849], [-4.072, 9.937, -11.854], [1.997, 8.009, -11.547], [-6.032, 6.005, -10.072], [-1.975, 6.014, -10.072], [-2.004, 10.014, -9.866], [-1.952, 2.15, -9.865], [1.948, 5.86, -9.87], [-4.003, 6.008, -8.464], [0.054, 2.027, -8.308], [-0.056, 5.982, -8.31], [-3.989, 2.017, -8.284], [-4.02, 9.992, -8.285], [-4.009, 4.044, -7.052], [-3.994, 7.967, -7.05], [-0.007, 0.013, -7.013], [0.0, 4.004, -6.986], [0.007, 7.995, -7.013], [-5.999, 4.013, -5.718], [2.018, 3.998, -5.71], [2.001, 8.004, -5.705], [-2.018, 4.007, -5.71], [-2.004, 7.994, -5.717], [-2.001, 10.005, -4.164], [-6.003, 6.003, -4.164], [2.001, 6.003, -4.164], [-2.001, 2.001, -4.164], [-2.001, 6.003, -4.164], [0.0, 10.005, -2.616], [-4.002, 6.003, -2.616], [-4.002, 10.005, -2.616], [0.0, 2.001, -2.616], [0.0, 6.003, -2.616], [-4.002, 4.002, -1.308], [-4.002, 8.004, -1.308], [0.0, 0.0, -1.308], [0.0, 4.002, -1.308], [0.0, 8.004, -1.308], [-6.003, 4.002, 0.0], [2.001, 4.002, 0.0], [2.001, 8.004, 0.0], [-2.001, 4.002, 0.0], [-2.001, 8.004, 0.0], [-2.001, 10.005, 1.549], [-6.003, 6.003, 1.549], [2.001, 6.003, 1.549], [-2.001, 2.001, 1.549], [-2.001, 6.003, 1.549], [0.0, 10.005, 3.098], [-4.002, 6.003, 3.098], [-4.002, 10.005, 3.098], [0.0, 2.001, 3.098], [0.0, 6.003, 3.098], [-4.002, 4.002, 4.406], [-4.002, 8.004, 4.406], [0.0, 0.0, 4.406], [0.0, 4.002, 4.406], [0.0, 8.004, 4.406], [-5.99, 3.976, 5.673], [1.986, 4.106, 5.73], [1.989, 7.953, 5.731], [-2.004, 3.964, 5.741], [-1.981, 7.943, 5.71], [-6.008, 6.03, 7.112], [-1.977, 9.965, 7.212], [-1.995, 1.93, 7.28], [-1.993, 5.954, 7.314], [1.916, 6.048, 7.442], [0.086, 1.812, 8.718], [-4.097, 5.981, 8.718], [-3.916, 10.115, 8.801], [-3.964, 2.058, 8.894], [-0.13, 6.091, 9.028], [-7.298, 3.95, 9.965], [-4.137, 4.073, 9.943], [-0.914, 8.03, 10.045], [-3.294, 9.047, 10.697], [-1.876, 3.571, 10.824], [-4.576, 6.72, 10.804], [0.44, 2.556, 10.922], [-1.254, 0.754, 11.125], [-0.218, 5.267, 11.322], [-3.544, 1.813, 11.418], [2.319, 5.011, 11.44], [-5.614, 4.415, 12.202], [1.396, 7.214, 12.294], [-1.43, 7.808, 12.433], [-3.046, 5.574, 12.804], [-2.368, 10.128, 12.754], [-6.619, 6.279, 13.0], [-4.634, 7.676, 13.423], [-0.162, 5.077, 13.627], [-3.33, 2.365, 13.648], [2.989, 7.451, 13.84], [-7.265, 4.686, 14.648], [-1.821, 3.806, 14.792], [-4.525, 4.041, 14.728], [-0.987, 9.288, 14.834], [-1.308, 6.567, 14.888], [-3.714, 9.874, 14.856], [0.926, 3.485, 14.89], [1.464, 6.197, 15.057], [1.871, 9.029, 15.103], [-4.198, 7.102, 15.673], [-0.224, 5.016, 16.986], [-0.546, 2.255, 16.963], [3.052, 7.437, 17.033], [-5.368, 8.596, 17.004], [-3.034, 5.442, 16.871], [-3.396, 2.653, 16.941], [0.178, 7.824, 17.008], [-5.794, 5.78, 16.743], [-2.157, 11.058, 16.896], [-2.562, 8.253, 16.842], [-1.816, 3.859, 18.889], [1.807, 9.067, 18.883], [1.393, 6.204, 18.911], [0.996, 3.412, 18.889], [-4.603, 4.24, 18.868], [-0.987, 9.448, 18.895], [-1.418, 6.66, 18.895], [-7.33, 4.668, 18.87], [-3.727, 9.83, 18.896], [-4.21, 7.012, 18.92], [-3.378, 2.625, 20.846], [0.187, 7.84, 20.842], [-0.18, 5.023, 20.873], [-0.542, 2.272, 20.815], [-2.142, 11.07, 20.839], [-2.572, 8.265, 20.855], [-2.993, 5.44, 20.776], [3.021, 7.435, 20.724], [-5.436, 8.584, 20.818], [-5.816, 5.856, 20.882]]}}, {"contact_face": "(100)", "contact_strains_percent": [-4.2, -4.2], "area_angstrom2": 64.1, "formula": "Ga17In17P36Pt61", "electron_barrier_eV": 0.87, "hole_barrier_eV": 0.86, "interface_energy_J_per_m2": null, "rough_electron_barriers_at_the_semiconductors_upper_and_lower_faces_from_the_field_in_its_middle_eV": [0.79, 0.94], "depth_of_the_deepest_atom_whose_bonding_differs_from_the_bulks_angstrom": 4.1, "k_mesh": [4, 4, 1], "largest_force_eV_per_angstrom": 0.109, "relaxation_settled": true, "thickest_mixed_layer_angstrom": 6.3, "contact_atoms": 61, "contact_atoms_over_3.6_angstrom_from_the_semiconductors": 14, "structure_from_the_learned_potential": {"lattice_angstrom": [[8.004, 0.0, 0.0], [0.0, 8.004, 0.0], [-3.767, -2.053, 38.721]], "species": ["Ga", "Pt", "Pt", "Pt", "Pt", "Pt", "Pt", "Pt", "Pt", "P", "P", "P", "P", "Pt", "Pt", "Pt", "Pt", "Pt", "Pt", "Pt", "Pt", "In", "In", "In", "In", "P", "P", "P", "P", "Ga", "Ga", "Ga", "Ga", "P", "P", "P", "P", "In", "In", "In", "In", "P", "P", "P", "P", "Ga", "Ga", "Ga", "Ga", "P", "P", "P", "P", "In", "In", "In", "In", "P", "P", "P", "P", "Ga", "Ga", "Ga", "Ga", "P", "P", "P", "P", "In", "In", "In", "In", "P", "P", "P", "Pt", "Pt", "Ga", "Pt", "Pt", "P", "Pt", "Pt", "Pt", "Ga", "Ga", "Pt", "In", "Pt", "Pt", "Pt", "Pt", "P", "Pt", "P", "Pt", "Pt", "Pt", "Pt", "Pt", "P", "Ga", "P", "Pt", "Pt", "Pt", "Pt", "Pt", "Pt", "Pt", "Pt", "Pt", "Pt", "Pt", "Pt", "Pt", "Pt", "Pt", "Pt", "Pt", "Pt", "Pt", "Pt", "Pt", "Pt", "Pt", "Pt", "Pt", "Pt", "Pt"], "cartesian_positions_angstrom": [[1.521, 1.257, -15.379], [6.736, 6.324, -15.084], [4.107, 3.632, -15.123], [4.08, 6.281, -15.05], [6.95, 1.015, -15.091], [1.448, 3.781, -15.029], [6.745, 3.673, -15.036], [4.054, 0.984, -15.001], [1.432, 6.723, -14.912], [7.857, 7.523, -13.421], [0.039, 3.535, -13.194], [3.932, 7.546, -13.165], [4.115, 3.537, -12.929], [2.045, 2.755, -12.377], [5.946, 6.786, -12.323], [7.458, 1.487, -12.279], [3.261, 5.511, -12.246], [4.768, 1.458, -12.243], [0.545, 5.552, -12.259], [1.908, 0.025, -12.095], [6.118, 4.081, -11.935], [1.978, 6.206, -9.953], [2.009, 1.733, -9.948], [6.032, 2.144, -9.931], [5.994, 5.869, -9.863], [4.004, 1.997, -8.359], [0.022, 1.994, -8.347], [3.97, 6.019, -8.33], [0.009, 6.015, -8.323], [-0.006, 0.008, -7.008], [0.021, 3.997, -7.023], [4.02, 8.017, -7.017], [3.98, 3.999, -7.034], [6.006, -0.0, -5.707], [6.001, 4.001, -5.735], [2.01, 8.008, -5.718], [2.005, 3.999, -5.709], [6.003, 6.003, -4.164], [6.003, 2.001, -4.164], [2.001, 6.003, -4.164], [2.001, 2.001, -4.164], [8.004, 6.003, -2.616], [0.0, 2.001, -2.616], [4.002, 6.003, -2.616], [4.002, 2.001, -2.616], [0.0, 0.0, -1.308], [0.0, 4.002, -1.308], [4.002, 8.004, -1.308], [4.002, 4.002, -1.308], [6.003, 0.0, 0.0], [6.003, 4.002, 0.0], [2.001, 8.004, 0.0], [2.001, 4.002, 0.0], [6.003, 6.003, 1.549], [6.003, 2.001, 1.549], [2.001, 6.003, 1.549], [2.001, 2.001, 1.549], [8.004, 6.003, 3.098], [0.0, 2.001, 3.098], [4.002, 6.003, 3.098], [4.002, 2.001, 3.098], [0.0, 0.0, 4.406], [0.0, 4.002, 4.406], [4.002, 8.004, 4.406], [4.002, 4.002, 4.406], [5.989, -0.04, 5.77], [5.99, 3.993, 5.683], [2.029, 7.939, 5.752], [2.003, 4.026, 5.686], [2.264, 2.001, 7.154], [2.39, 5.933, 7.33], [6.075, 2.021, 7.297], [5.625, 5.922, 7.343], [7.776, 3.571, 8.874], [7.677, 5.803, 8.957], [4.102, 2.69, 9.078], [3.964, 5.012, 9.39], [1.796, 2.755, 9.635], [0.272, 0.725, 9.725], [1.72, 6.731, 9.795], [5.692, 0.993, 9.803], [3.972, 7.354, 10.352], [6.133, 6.283, 10.715], [7.406, 2.865, 11.068], [3.49, 1.547, 11.366], [0.4, 5.117, 11.461], [5.248, 4.059, 11.692], [2.688, 4.18, 11.905], [6.954, 0.449, 12.374], [4.415, 7.266, 12.685], [1.376, 7.099, 12.783], [1.065, 2.174, 13.186], [6.897, 5.758, 13.423], [2.896, 0.832, 13.514], [6.436, 2.911, 13.734], [2.103, 5.224, 13.956], [4.37, 4.758, 14.115], [6.078, 0.151, 14.874], [3.071, 2.442, 15.142], [2.912, 7.089, 15.144], [0.538, 4.293, 15.221], [5.926, 5.952, 15.497], [0.342, 1.48, 15.456], [5.319, 2.227, 15.637], [7.14, 0.254, 17.39], [7.093, 5.577, 17.348], [7.006, 2.929, 17.158], [4.448, 0.532, 17.185], [4.365, 5.862, 17.148], [4.334, 3.257, 17.443], [1.778, 0.437, 17.18], [1.724, 5.773, 17.266], [1.659, 3.103, 17.402], [5.701, 7.057, 19.394], [5.676, 4.398, 19.487], [5.716, 1.737, 19.452], [3.046, 7.08, 19.33], [2.995, 4.424, 19.467], [3.032, 1.735, 19.396], [0.398, 6.98, 19.455], [0.338, 4.315, 19.435], [0.386, 1.652, 19.405], [4.352, 5.729, 21.482], [4.346, 3.064, 21.564], [4.364, 0.398, 21.456], [1.676, 5.653, 21.548], [1.671, 2.966, 21.538], [1.721, 0.296, 21.534], [7.022, 5.676, 21.534], [6.999, 3.019, 21.562], [7.057, 0.351, 21.464]]}, "structure_relaxed_in_r2scan": {"lattice_angstrom": [[8.004, 0.0, 0.0], [0.0, 8.004, 0.0], [-4.095, -2.084, 38.949]], "species": ["Ga", "Pt", "Pt", "Pt", "Pt", "Pt", "Pt", "Pt", "Pt", "P", "P", "P", "P", "Pt", "Pt", "Pt", "Pt", "Pt", "Pt", "Pt", "Pt", "In", "In", "In", "In", "P", "P", "P", "P", "Ga", "Ga", "Ga", "Ga", "P", "P", "P", "P", "In", "In", "In", "In", "P", "P", "P", "P", "Ga", "Ga", "Ga", "Ga", "P", "P", "P", "P", "In", "In", "In", "In", "P", "P", "P", "P", "Ga", "Ga", "Ga", "Ga", "P", "P", "P", "P", "In", "In", "In", "In", "P", "P", "P", "Pt", "Pt", "Ga", "Pt", "Pt", "P", "Pt", "Pt", "Pt", "Ga", "Ga", "Pt", "In", "Pt", "Pt", "Pt", "Pt", "P", "Pt", "P", "Pt", "Pt", "Pt", "Pt", "Pt", "P", "Ga", "P", "Pt", "Pt", "Pt", "Pt", "Pt", "Pt", "Pt", "Pt", "Pt", "Pt", "Pt", "Pt", "Pt", "Pt", "Pt", "Pt", "Pt", "Pt", "Pt", "Pt", "Pt", "Pt", "Pt", "Pt", "Pt", "Pt", "Pt"], "cartesian_positions_angstrom": [[1.84, 1.512, -15.484], [6.667, 6.226, -15.001], [3.984, 3.577, -15.114], [3.963, 6.238, -15.109], [7.24, 0.913, -15.242], [1.323, 4.032, -14.971], [6.641, 3.532, -14.974], [4.334, 0.936, -15.138], [1.394, 7.066, -15.034], [7.833, 7.499, -13.417], [-0.036, 3.517, -13.152], [3.928, 7.542, -13.257], [4.025, 3.514, -12.903], [1.958, 2.751, -12.363], [5.915, 6.807, -12.307], [7.343, 1.451, -12.318], [3.237, 5.523, -12.278], [4.674, 1.44, -12.253], [0.543, 5.541, -12.279], [1.899, 0.022, -12.2], [6.035, 4.101, -11.993], [1.972, 6.195, -9.982], [2.019, 1.662, -9.963], [6.034, 2.072, -9.964], [5.982, 5.859, -9.856], [4.014, 1.989, -8.377], [0.024, 1.992, -8.366], [3.951, 6.01, -8.335], [0.015, 6.011, -8.333], [-0.011, 0.007, -7.02], [0.02, 3.996, -7.035], [4.017, 8.009, -7.026], [3.974, 3.993, -7.042], [6.004, 0.0, -5.707], [5.998, 3.999, -5.738], [2.004, 8.01, -5.72], [1.999, 3.998, -5.708], [6.003, 6.003, -4.164], [6.003, 2.001, -4.164], [2.001, 6.003, -4.164], [2.001, 2.001, -4.164], [8.004, 6.003, -2.616], [0.0, 2.001, -2.616], [4.002, 6.003, -2.616], [4.002, 2.001, -2.616], [0.0, 0.0, -1.308], [0.0, 4.002, -1.308], [4.002, 8.004, -1.308], [4.002, 4.002, -1.308], [6.003, 0.0, 0.0], [6.003, 4.002, 0.0], [2.001, 8.004, 0.0], [2.001, 4.002, 0.0], [6.003, 6.003, 1.549], [6.003, 2.001, 1.549], [2.001, 6.003, 1.549], [2.001, 2.001, 1.549], [8.004, 6.003, 3.098], [0.0, 2.001, 3.098], [4.002, 6.003, 3.098], [4.002, 2.001, 3.098], [0.0, 0.0, 4.406], [0.0, 4.002, 4.406], [4.002, 8.004, 4.406], [4.002, 4.002, 4.406], [5.981, -0.008, 5.785], [5.98, 4.016, 5.688], [2.036, 7.957, 5.753], [1.997, 4.059, 5.687], [2.216, 2.033, 7.144], [2.33, 5.959, 7.361], [6.068, 2.069, 7.323], [5.638, 5.95, 7.348], [7.763, 3.634, 8.923], [7.835, 5.835, 8.77], [3.974, 2.81, 8.992], [3.981, 5.124, 9.408], [1.697, 2.622, 9.666], [-0.022, 0.763, 9.62], [1.685, 6.963, 9.786], [5.457, 1.166, 9.834], [4.12, 7.281, 10.33], [6.409, 6.496, 10.608], [7.381, 3.057, 11.18], [3.075, 1.08, 11.318], [0.72, 5.19, 11.387], [5.344, 4.334, 11.665], [2.832, 3.922, 11.858], [7.027, 0.544, 12.371], [4.664, 7.229, 12.647], [1.401, 7.151, 12.893], [1.158, 2.096, 13.14], [7.082, 5.652, 13.367], [3.062, 0.772, 13.594], [6.566, 2.797, 13.908], [2.284, 5.185, 13.757], [4.538, 4.675, 14.066], [6.253, -0.009, 14.877], [3.126, 2.509, 15.107], [3.181, 6.967, 15.059], [0.783, 4.287, 15.105], [6.071, 5.8, 15.466], [0.398, 1.553, 15.476], [5.307, 2.075, 15.68], [7.57, -0.05, 17.33], [7.231, 5.278, 17.287], [6.955, 2.654, 17.277], [4.797, 0.382, 17.214], [4.491, 5.705, 17.127], [4.274, 3.114, 17.527], [2.157, 0.598, 16.95], [1.812, 5.943, 17.155], [1.598, 3.2, 17.465], [5.892, 6.937, 19.311], [5.594, 4.282, 19.569], [5.704, 1.609, 19.521], [3.203, 7.299, 19.224], [2.904, 4.604, 19.417], [3.009, 1.904, 19.655], [0.591, 6.744, 19.543], [0.24, 4.111, 19.612], [0.425, 1.463, 19.43], [4.264, 5.968, 21.364], [4.071, 3.334, 21.81], [4.36, 0.631, 21.697], [1.616, 5.438, 21.707], [1.397, 2.772, 21.785], [1.737, 0.12, 21.641], [6.916, 5.566, 21.61], [6.684, 2.879, 21.75], [7.078, 0.228, 21.455]]}}, {"contact_face": "(110)", "contact_strains_percent": [1.6, -4.2], "area_angstrom2": 64.1, "formula": "Ga16In16P37Pt56", "electron_barrier_eV": 0.93, "hole_barrier_eV": 0.8, "interface_energy_J_per_m2": null, "rough_electron_barriers_at_the_semiconductors_upper_and_lower_faces_from_the_field_in_its_middle_eV": [1.29, 0.57], "depth_of_the_deepest_atom_whose_bonding_differs_from_the_bulks_angstrom": 4.4, "k_mesh": [4, 4, 1], "largest_force_eV_per_angstrom": 0.115, "relaxation_settled": true, "thickest_mixed_layer_angstrom": 5.2, "contact_atoms": 56, "contact_atoms_over_3.6_angstrom_from_the_semiconductors": 16, "structure_from_the_learned_potential": {"lattice_angstrom": [[8.004, 0.0, 0.0], [0.0, 8.004, 0.0], [0.497, 0.956, 37.451]], "species": ["Pt", "Pt", "Pt", "Pt", "Pt", "Pt", "Pt", "Pt", "Pt", "Pt", "Pt", "Pt", "P", "Pt", "Pt", "P", "P", "Pt", "Pt", "P", "Pt", "Pt", "Pt", "In", "In", "In", "In", "Pt", "P", "P", "P", "P", "Ga", "Ga", "Ga", "Ga", "P", "P", "P", "P", "In", "In", "In", "In", "P", "P", "P", "P", "Ga", "Ga", "Ga", "Ga", "P", "P", "P", "P", "In", "In", "In", "In", "P", "P", "P", "P", "Ga", "Ga", "Ga", "Ga", "P", "P", "P", "P", "In", "In", "In", "In", "P", "P", "P", "P", "Pt", "Pt", "Pt", "Pt", "Pt", "P", "Ga", "Pt", "Ga", "Ga", "Pt", "Ga", "Pt", "Pt", "Pt", "Pt", "Pt", "P", "P", "P", "P", "Pt", "Pt", "Pt", "Pt", "Pt", "Pt", "Pt", "Pt", "Pt", "Pt", "Pt", "Pt", "Pt", "Pt", "Pt", "Pt", "Pt", "Pt", "Pt", "Pt", "Pt", "Pt", "Pt", "Pt"], "cartesian_positions_angstrom": [[1.844, 0.099, -15.933], [5.851, 5.433, -15.914], [1.766, 5.402, -15.908], [1.741, 2.746, -15.86], [5.86, 0.092, -15.89], [5.849, 2.77, -15.82], [3.812, 6.691, -14.587], [3.69, 4.068, -14.556], [-0.087, 6.822, -14.558], [3.77, 1.363, -14.437], [7.888, 1.626, -14.289], [7.404, 4.333, -13.77], [5.477, 3.32, -13.456], [1.951, 5.459, -12.874], [1.952, 2.588, -12.762], [7.691, -0.002, -12.692], [3.887, 7.846, -12.644], [5.793, 6.449, -12.598], [5.724, 1.298, -12.478], [0.518, 4.04, -11.802], [1.833, -0.013, -11.776], [4.136, 4.044, -11.665], [7.19, 7.96, -10.445], [2.384, 5.87, -10.181], [2.383, 2.11, -10.158], [5.751, 5.581, -10.072], [5.742, 2.426, -10.04], [-0.011, 3.99, -9.438], [0.103, 1.588, -8.964], [0.124, 6.381, -8.946], [4.039, 6.002, -8.25], [4.026, 2.005, -8.232], [0.074, -0.003, -7.099], [-0.079, 4.0, -7.023], [4.047, 8.0, -6.997], [3.924, 4.01, -7.002], [6.08, -0.001, -5.75], [5.962, 4.002, -5.718], [2.026, 8.004, -5.721], [1.915, 4.003, -5.72], [6.003, 6.003, -4.164], [6.003, 2.001, -4.164], [2.001, 6.003, -4.164], [2.001, 2.001, -4.164], [8.004, 6.003, -2.616], [0.0, 2.001, -2.616], [4.002, 6.003, -2.616], [4.002, 2.001, -2.616], [0.0, 0.0, -1.308], [0.0, 4.002, -1.308], [4.002, 8.004, -1.308], [4.002, 4.002, -1.308], [6.003, 0.0, 0.0], [6.003, 4.002, 0.0], [2.001, 8.004, 0.0], [2.001, 4.002, 0.0], [6.003, 6.003, 1.549], [6.003, 2.001, 1.549], [2.001, 6.003, 1.549], [2.001, 2.001, 1.549], [8.004, 6.003, 3.098], [0.0, 2.001, 3.098], [4.002, 6.003, 3.098], [4.002, 2.001, 3.098], [0.0, 0.0, 4.406], [0.0, 4.002, 4.406], [4.002, 8.004, 4.406], [4.002, 4.002, 4.406], [6.005, -0.031, 5.706], [5.994, 3.995, 5.717], [2.0, 7.986, 5.699], [2.01, 3.996, 5.715], [5.518, 5.983, 7.244], [2.453, 6.001, 7.248], [1.9, 1.981, 7.254], [6.08, 1.977, 7.249], [3.996, 1.696, 8.68], [0.067, 6.236, 8.624], [7.987, 2.224, 8.916], [4.059, 7.697, 9.535], [5.908, 6.303, 9.908], [0.015, 0.143, 9.949], [0.008, 4.321, 9.916], [2.205, 6.344, 10.045], [4.044, 1.494, 10.996], [4.072, 5.442, 11.089], [1.82, 4.038, 11.657], [0.041, 2.206, 11.612], [1.964, 0.369, 11.757], [6.254, 0.419, 11.954], [0.123, 6.177, 11.976], [6.503, 4.132, 12.028], [4.123, 3.647, 12.536], [5.237, 6.29, 12.909], [0.369, 3.982, 13.736], [4.31, 1.01, 13.64], [0.314, 0.363, 13.621], [0.367, 6.187, 14.386], [4.317, 3.029, 14.798], [4.221, 7.047, 14.851], [0.342, 2.151, 15.075], [6.408, 6.382, 15.572], [2.226, 6.326, 15.707], [2.267, 0.991, 15.653], [6.373, 1.05, 15.652], [2.369, 3.701, 15.745], [6.263, 3.749, 15.717], [0.315, 2.406, 17.35], [4.325, 2.338, 17.184], [0.287, 5.061, 17.178], [4.324, 5.014, 17.265], [0.302, 7.723, 17.245], [4.352, 7.667, 17.096], [6.328, 3.726, 18.731], [2.301, 3.711, 18.718], [6.331, 6.378, 18.643], [2.297, 6.37, 18.667], [6.295, 1.045, 18.642], [2.359, 1.029, 18.63], [4.296, 5.036, 20.102], [0.306, 5.06, 20.171], [4.339, 7.705, 20.034], [0.317, 7.73, 20.103], [4.343, 2.355, 20.122], [0.312, 2.395, 20.176]]}, "structure_relaxed_in_r2scan": {"lattice_angstrom": [[8.004, 0.0, 0.0], [0.0, 8.004, 0.0], [0.499, 0.942, 37.447]], "species": ["Pt", "Pt", "Pt", "Pt", "Pt", "Pt", "Pt", "Pt", "Pt", "Pt", "Pt", "Pt", "P", "Pt", "Pt", "P", "P", "Pt", "Pt", "P", "Pt", "Pt", "Pt", "In", "In", "In", "In", "Pt", "P", "P", "P", "P", "Ga", "Ga", "Ga", "Ga", "P", "P", "P", "P", "In", "In", "In", "In", "P", "P", "P", "P", "Ga", "Ga", "Ga", "Ga", "P", "P", "P", "P", "In", "In", "In", "In", "P", "P", "P", "P", "Ga", "Ga", "Ga", "Ga", "P", "P", "P", "P", "In", "In", "In", "In", "P", "P", "P", "P", "Pt", "Pt", "Pt", "Pt", "Pt", "P", "Ga", "Pt", "Ga", "Ga", "Pt", "Ga", "Pt", "Pt", "Pt", "Pt", "Pt", "P", "P", "P", "P", "Pt", "Pt", "Pt", "Pt", "Pt", "Pt", "Pt", "Pt", "Pt", "Pt", "Pt", "Pt", "Pt", "Pt", "Pt", "Pt", "Pt", "Pt", "Pt", "Pt", "Pt", "Pt", "Pt", "Pt"], "cartesian_positions_angstrom": [[1.816, 0.1, -15.949], [5.848, 5.427, -15.893], [1.761, 5.404, -15.922], [1.715, 2.748, -15.848], [5.88, 0.089, -15.891], [5.856, 2.764, -15.793], [3.815, 6.715, -14.622], [3.674, 4.085, -14.561], [-0.09, 6.789, -14.553], [3.763, 1.368, -14.464], [7.903, 1.577, -14.27], [7.346, 4.28, -13.766], [5.416, 3.258, -13.445], [1.932, 5.492, -12.893], [1.945, 2.572, -12.78], [7.701, -0.049, -12.685], [3.876, 7.842, -12.66], [5.762, 6.45, -12.598], [5.714, 1.248, -12.481], [0.527, 4.048, -11.85], [1.851, -0.01, -11.75], [4.096, 4.064, -11.666], [7.178, 7.98, -10.426], [2.349, 5.851, -10.164], [2.369, 2.133, -10.156], [5.76, 5.576, -10.087], [5.74, 2.442, -10.073], [0.012, 3.998, -9.472], [0.101, 1.598, -8.938], [0.114, 6.392, -8.912], [4.048, 6.013, -8.274], [4.04, 2.003, -8.255], [0.091, 0.003, -7.085], [-0.088, 3.999, -7.04], [4.061, 8.004, -7.001], [3.933, 4.012, -7.02], [6.091, 0.0, -5.745], [5.956, 4.004, -5.719], [2.043, 8.006, -5.715], [1.918, 4.004, -5.737], [6.003, 6.003, -4.164], [6.003, 2.001, -4.164], [2.001, 6.003, -4.164], [2.001, 2.001, -4.164], [8.004, 6.003, -2.616], [0.0, 2.001, -2.616], [4.002, 6.003, -2.616], [4.002, 2.001, -2.616], [0.0, 0.0, -1.308], [0.0, 4.002, -1.308], [4.002, 8.004, -1.308], [4.002, 4.002, -1.308], [6.003, 0.0, 0.0], [6.003, 4.002, 0.0], [2.001, 8.004, 0.0], [2.001, 4.002, 0.0], [6.003, 6.003, 1.549], [6.003, 2.001, 1.549], [2.001, 6.003, 1.549], [2.001, 2.001, 1.549], [8.004, 6.003, 3.098], [0.0, 2.001, 3.098], [4.002, 6.003, 3.098], [4.002, 2.001, 3.098], [0.0, 0.0, 4.406], [0.0, 4.002, 4.406], [4.002, 8.004, 4.406], [4.002, 4.002, 4.406], [6.012, -0.022, 5.714], [6.003, 3.986, 5.714], [1.991, 7.984, 5.716], [2.001, 4.002, 5.72], [5.482, 5.97, 7.219], [2.519, 5.989, 7.255], [1.894, 1.989, 7.265], [6.086, 1.983, 7.272], [3.991, 1.691, 8.697], [0.068, 6.252, 8.635], [7.994, 2.235, 8.94], [4.056, 7.713, 9.555], [5.89, 6.286, 9.873], [-0.014, 0.149, 9.948], [0.019, 4.344, 9.9], [2.211, 6.344, 10.038], [4.036, 1.515, 11.007], [4.089, 5.391, 11.038], [1.807, 4.089, 11.654], [0.051, 2.221, 11.623], [1.951, 0.356, 11.729], [6.281, 0.398, 11.978], [0.069, 6.23, 11.978], [6.525, 4.172, 12.032], [4.136, 3.66, 12.558], [5.127, 6.289, 12.924], [0.388, 4.016, 13.747], [4.353, 1.008, 13.632], [0.344, 0.399, 13.624], [0.337, 6.233, 14.387], [4.33, 3.011, 14.81], [4.181, 7.073, 14.872], [0.365, 2.176, 15.071], [6.396, 6.362, 15.588], [2.192, 6.323, 15.727], [2.299, 0.989, 15.66], [6.412, 1.033, 15.648], [2.392, 3.707, 15.755], [6.266, 3.736, 15.721], [0.334, 2.405, 17.342], [4.349, 2.351, 17.206], [0.274, 5.058, 17.205], [4.32, 5.032, 17.285], [0.303, 7.722, 17.259], [4.367, 7.68, 17.101], [6.328, 3.722, 18.731], [2.3, 3.712, 18.734], [6.333, 6.384, 18.662], [2.3, 6.376, 18.664], [6.302, 1.051, 18.654], [2.375, 1.04, 18.626], [4.309, 5.039, 20.112], [0.296, 5.044, 20.193], [4.336, 7.708, 20.035], [0.325, 7.71, 20.08], [4.347, 2.367, 20.123], [0.304, 2.376, 20.166]]}}, {"contact_face": "(111)", "contact_strains_percent": [1.6, -2.3], "area_angstrom2": 80.1, "formula": "Ga20In20P45Pt73", "electron_barrier_eV": 0.98, "hole_barrier_eV": 0.76, "interface_energy_J_per_m2": null, "depth_of_the_deepest_atom_whose_bonding_differs_from_the_bulks_angstrom": 4.4, "k_mesh": [6, 2, 1], "largest_force_eV_per_angstrom": 0.069, "relaxation_settled": true, "thickest_mixed_layer_angstrom": 4.5, "contact_atoms": 73, "contact_atoms_over_3.6_angstrom_from_the_semiconductors": 26, "structure_from_the_learned_potential": {"lattice_angstrom": [[4.002, 4.002, 0.0], [-12.006, 8.004, 0.0], [-4.399, 2.452, 38.024]], "species": ["Pt", "Pt", "Pt", "Pt", "Pt", "Pt", "Pt", "Pt", "Pt", "Pt", "Pt", "Pt", "P", "P", "P", "P", "P", "Pt", "Pt", "Pt", "Pt", "Pt", "Pt", "Pt", "Pt", "Pt", "Pt", "In", "In", "In", "Pt", "In", "In", "P", "P", "P", "P", "P", "Ga", "Ga", "Ga", "Ga", "Ga", "P", "P", "P", "P", "P", "In", "In", "In", "In", "In", "P", "P", "P", "P", "P", "Ga", "Ga", "Ga", "Ga", "Ga", "P", "P", "P", "P", "P", "In", "In", "In", "In", "In", "P", "P", "P", "P", "P", "Ga", "Ga", "Ga", "Ga", "Ga", "P", "P", "P", "P", "P", "In", "In", "In", "In", "In", "P", "P", "P", "P", "P", "Ga", "Ga", "Pt", "Pt", "Pt", "Pt", "Pt", "Pt", "Pt", "P", "P", "Pt", "Ga", "Pt", "P", "Ga", "Pt", "Pt", "Pt", "Ga", "Pt", "Pt", "P", "P", "Pt", "Pt", "Pt", "Pt", "Pt", "Pt", "Pt", "Pt", "Pt", "Pt", "Pt", "Pt", "Pt", "Pt", "Pt", "Pt", "Pt", "Pt", "Pt", "Pt", "Pt", "Pt", "Pt", "Pt", "Pt", "Pt", "Pt", "Pt", "Pt", "Pt", "Pt", "Pt", "Pt", "Pt", "Pt", "Pt"], "cartesian_positions_angstrom": [[-4.001, 4.023, -15.231], [-0.712, 0.731, -15.1], [-7.287, 7.328, -15.037], [-1.994, 6.02, -15.248], [-5.316, 9.342, -14.911], [1.321, 2.707, -14.911], [-4.641, 6.639, -15.027], [0.654, 5.414, -15.067], [-1.393, 3.371, -15.077], [-6.603, 4.667, -14.978], [-8.001, 10.043, -14.802], [-10.013, 8.025, -14.739], [0.07, 3.919, -13.392], [-4.107, 8.111, -13.332], [-7.917, 11.935, -13.179], [-8.156, 8.184, -13.174], [-4.006, 3.98, -13.046], [-4.05, 6.072, -12.115], [0.0, 5.918, -12.093], [0.018, 2.0, -12.009], [-1.986, 3.974, -12.019], [-6.075, 4.038, -12.046], [2.047, 3.987, -11.975], [-8.006, 10.042, -11.821], [-6.048, 8.068, -11.969], [-10.026, 8.042, -11.8], [-8.04, 6.078, -12.061], [-2.066, 6.084, -10.092], [-2.014, 2.001, -9.983], [-6.027, 6.028, -10.084], [0.014, 3.99, -9.921], [-9.997, 9.951, -9.869], [-5.938, 10.017, -9.953], [-0.07, 6.01, -8.347], [-7.96, 5.998, -8.335], [-4.031, 6.029, -8.406], [-0.034, 2.014, -8.257], [-7.96, 9.983, -8.305], [-7.972, 7.985, -7.01], [-4.018, 4.071, -7.06], [-3.992, 7.998, -7.048], [0.013, -0.054, -6.994], [-0.024, 4.036, -6.984], [-9.983, 8.004, -5.712], [-1.999, 8.0, -5.726], [-5.975, 8.0, -5.711], [2.0, 4.009, -5.714], [-2.038, 4.004, -5.719], [-6.003, 10.005, -4.164], [-2.001, 6.003, -4.164], [-6.003, 6.003, -4.164], [2.001, 2.001, -4.164], [-2.001, 2.001, -4.164], [-8.004, 6.003, -2.616], [0.0, 6.003, -2.616], [-4.002, 6.003, -2.616], [-8.004, 10.005, -2.616], [0.0, 2.001, -2.616], [-8.004, 8.004, -1.308], [-4.002, 4.002, -1.308], [-4.002, 8.004, -1.308], [0.0, 0.0, -1.308], [0.0, 4.002, -1.308], [-10.005, 8.004, 0.0], [-2.001, 8.004, 0.0], [-6.003, 8.004, 0.0], [2.001, 4.002, 0.0], [-2.001, 4.002, 0.0], [-6.003, 10.005, 1.549], [-2.001, 6.003, 1.549], [-6.003, 6.003, 1.549], [2.001, 2.001, 1.549], [-2.001, 2.001, 1.549], [-8.004, 6.003, 3.098], [0.0, 6.003, 3.098], [-4.002, 6.003, 3.098], [-8.004, 10.005, 3.098], [0.0, 2.001, 3.098], [-8.004, 8.004, 4.406], [-4.002, 4.002, 4.406], [-4.002, 8.004, 4.406], [0.0, 0.0, 4.406], [0.0, 4.002, 4.406], [-10.006, 7.973, 5.712], [-2.007, 7.952, 5.669], [-6.002, 8.009, 5.748], [1.995, 3.982, 5.723], [-1.987, 4.075, 5.692], [-1.982, 2.069, 7.18], [-6.036, 5.914, 7.212], [-9.973, 9.956, 7.291], [-1.99, 6.041, 7.335], [-6.05, 10.023, 7.355], [0.082, 6.204, 8.806], [-4.042, 5.902, 8.794], [-0.055, 1.81, 8.807], [-7.949, 6.111, 8.909], [-8.052, 9.942, 8.94], [0.723, 4.205, 9.851], [-4.958, 7.889, 9.836], [3.315, 3.875, 9.942], [-7.531, 8.052, 10.131], [-3.68, 4.027, 10.305], [-0.644, 2.532, 11.008], [-7.299, 5.366, 11.118], [-9.679, 9.711, 11.277], [-3.532, 6.514, 11.746], [-5.146, 4.99, 11.754], [-2.761, 2.677, 11.944], [1.681, 4.267, 12.162], [0.288, 0.644, 12.374], [-5.846, 7.97, 12.292], [-7.925, 8.901, 12.469], [-8.462, 5.837, 13.339], [-6.276, 4.276, 13.538], [-1.411, 3.469, 13.634], [-9.655, 7.981, 13.643], [-2.336, 5.769, 13.764], [-8.362, 10.7, 13.781], [0.246, 5.87, 13.831], [0.961, 3.551, 14.28], [-5.462, 7.379, 14.423], [0.242, 1.488, 14.854], [-8.436, 6.462, 15.754], [-1.037, 7.085, 15.858], [-3.717, 7.74, 15.82], [-5.753, 5.671, 15.819], [-3.038, 5.027, 15.992], [-7.018, 11.138, 16.049], [2.376, 3.818, 16.06], [-0.343, 4.361, 16.111], [-6.482, 8.492, 16.035], [-9.113, 9.148, 16.084], [-2.3, 2.416, 16.155], [-0.826, 2.886, 18.385], [1.787, 2.239, 18.345], [1.168, 4.902, 18.421], [-0.176, 0.27, 18.354], [-9.524, 7.569, 18.29], [-6.857, 6.856, 18.219], [-4.182, 6.212, 18.248], [-7.55, 9.6, 18.311], [-4.819, 8.894, 18.219], [-6.169, 4.194, 18.183], [-3.515, 3.551, 18.37], [-1.512, 5.552, 18.365], [-1.302, 1.357, 20.734], [-10.635, 8.7, 20.69], [0.708, 3.364, 20.698], [-8.627, 10.705, 20.689], [-5.963, 10.034, 20.516], [-7.27, 5.329, 20.524], [-4.61, 4.671, 20.611], [-7.969, 8.024, 20.521], [-5.276, 7.334, 20.505], [-2.621, 6.674, 20.625], [0.054, 6.002, 20.733], [-1.962, 4.017, 20.805]]}, "structure_relaxed_in_r2scan": {"lattice_angstrom": [[4.002, 4.002, 0.0], [-12.006, 8.004, 0.0], [-4.579, 2.655, 37.941]], "species": ["Pt", "Pt", "Pt", "Pt", "Pt", "Pt", "Pt", "Pt", "Pt", "Pt", "Pt", "Pt", "P", "P", "P", "P", "P", "Pt", "Pt", "Pt", "Pt", "Pt", "Pt", "Pt", "Pt", "Pt", "Pt", "In", "In", "In", "Pt", "In", "In", "P", "P", "P", "P", "P", "Ga", "Ga", "Ga", "Ga", "Ga", "P", "P", "P", "P", "P", "In", "In", "In", "In", "In", "P", "P", "P", "P", "P", "Ga", "Ga", "Ga", "Ga", "Ga", "P", "P", "P", "P", "P", "In", "In", "In", "In", "In", "P", "P", "P", "P", "P", "Ga", "Ga", "Ga", "Ga", "Ga", "P", "P", "P", "P", "P", "In", "In", "In", "In", "In", "P", "P", "P", "P", "P", "Ga", "Ga", "Pt", "Pt", "Pt", "Pt", "Pt", "Pt", "Pt", "P", "P", "Pt", "Ga", "Pt", "P", "Ga", "Pt", "Pt", "Pt", "Ga", "Pt", "Pt", "P", "P", "Pt", "Pt", "Pt", "Pt", "Pt", "Pt", "Pt", "Pt", "Pt", "Pt", "Pt", "Pt", "Pt", "Pt", "Pt", "Pt", "Pt", "Pt", "Pt", "Pt", "Pt", "Pt", "Pt", "Pt", "Pt", "Pt", "Pt", "Pt", "Pt", "Pt", "Pt", "Pt", "Pt", "Pt", "Pt", "Pt"], "cartesian_positions_angstrom": [[-3.989, 3.985, -15.129], [-0.701, 0.651, -15.151], [-7.276, 7.285, -15.059], [-2.001, 5.995, -15.266], [-5.318, 9.319, -14.961], [1.31, 2.677, -15.002], [-4.632, 6.62, -15.014], [0.655, 5.38, -15.017], [-1.389, 3.327, -15.025], [-6.619, 4.638, -14.993], [-8.006, 9.978, -14.91], [-10.053, 7.987, -14.776], [0.129, 3.836, -13.383], [-4.124, 8.129, -13.329], [-7.954, 12.104, -13.13], [-8.17, 8.214, -13.253], [-4.024, 3.95, -12.954], [-4.057, 6.075, -12.116], [-0.029, 5.871, -12.053], [0.035, 2.05, -11.854], [-1.99, 3.968, -12.019], [-6.106, 4.043, -12.037], [2.043, 4.016, -11.923], [-7.983, 10.096, -11.96], [-6.061, 8.072, -12.01], [-9.996, 8.063, -11.847], [-8.032, 6.106, -12.09], [-2.1, 6.096, -10.08], [-2.048, 2.04, -9.948], [-6.034, 6.032, -10.088], [-0.035, 4.032, -9.839], [-9.928, 9.956, -9.892], [-5.954, 10.017, -10.0], [-0.092, 6.031, -8.325], [-7.977, 6.003, -8.358], [-4.047, 6.042, -8.398], [0.004, 2.01, -8.283], [-7.94, 9.982, -8.308], [-7.983, 7.978, -7.02], [-4.023, 4.1, -7.035], [-4.004, 8.015, -7.051], [0.008, -0.06, -6.994], [-0.019, 4.027, -6.981], [-9.99, 8.007, -5.713], [-2.01, 8.002, -5.724], [-5.988, 8.002, -5.711], [2.003, 4.01, -5.714], [-2.035, 4.003, -5.718], [-6.003, 10.005, -4.164], [-2.001, 6.003, -4.164], [-6.003, 6.003, -4.164], [2.001, 2.001, -4.164], [-2.001, 2.001, -4.164], [-8.004, 6.003, -2.616], [0.0, 6.003, -2.616], [-4.002, 6.003, -2.616], [-8.004, 10.005, -2.616], [0.0, 2.001, -2.616], [-8.004, 8.004, -1.308], [-4.002, 4.002, -1.308], [-4.002, 8.004, -1.308], [0.0, 0.0, -1.308], [0.0, 4.002, -1.308], [-10.005, 8.004, 0.0], [-2.001, 8.004, 0.0], [-6.003, 8.004, 0.0], [2.001, 4.002, 0.0], [-2.001, 4.002, 0.0], [-6.003, 10.005, 1.549], [-2.001, 6.003, 1.549], [-6.003, 6.003, 1.549], [2.001, 2.001, 1.549], [-2.001, 2.001, 1.549], [-8.004, 6.003, 3.098], [0.0, 6.003, 3.098], [-4.002, 6.003, 3.098], [-8.004, 10.005, 3.098], [0.0, 2.001, 3.098], [-8.004, 8.004, 4.406], [-4.002, 4.002, 4.406], [-4.002, 8.004, 4.406], [0.0, 0.0, 4.406], [0.0, 4.002, 4.406], [-10.009, 7.966, 5.725], [-2.003, 7.97, 5.676], [-5.992, 8.007, 5.754], [1.99, 3.979, 5.726], [-1.99, 4.074, 5.697], [-1.997, 2.062, 7.177], [-5.981, 5.925, 7.23], [-9.997, 9.956, 7.295], [-1.984, 6.046, 7.314], [-5.997, 10.008, 7.375], [0.066, 6.206, 8.8], [-3.998, 5.907, 8.838], [-0.075, 1.801, 8.815], [-7.878, 6.074, 8.934], [-8.045, 9.906, 8.913], [0.761, 4.231, 9.84], [-4.987, 7.851, 9.89], [3.331, 3.838, 9.934], [-7.542, 8.03, 10.157], [-3.686, 4.015, 10.312], [-0.579, 2.548, 11.026], [-7.33, 5.317, 11.166], [-9.596, 9.729, 11.353], [-3.481, 6.405, 11.713], [-5.173, 4.949, 11.75], [-2.714, 2.66, 11.938], [1.708, 4.284, 12.144], [0.356, 0.642, 12.372], [-5.789, 7.946, 12.334], [-7.87, 8.844, 12.495], [-8.418, 5.815, 13.406], [-6.232, 4.225, 13.552], [-1.366, 3.423, 13.648], [-9.595, 7.973, 13.684], [-2.316, 5.713, 13.788], [-8.236, 10.688, 13.74], [0.278, 5.851, 13.835], [0.972, 3.524, 14.238], [-5.435, 7.363, 14.473], [0.286, 1.47, 14.888], [-8.413, 6.437, 15.82], [-1.003, 7.054, 15.869], [-3.673, 7.72, 15.818], [-5.728, 5.635, 15.827], [-3.011, 5.012, 16.034], [-7.009, 11.095, 16.064], [2.386, 3.773, 16.001], [-0.303, 4.341, 16.085], [-6.457, 8.468, 16.074], [-9.076, 9.114, 16.087], [-2.246, 2.374, 16.109], [-0.844, 2.868, 18.325], [1.78, 2.229, 18.313], [1.168, 4.895, 18.346], [-0.176, 0.253, 18.316], [-9.529, 7.582, 18.306], [-6.877, 6.859, 18.236], [-4.198, 6.222, 18.251], [-7.542, 9.594, 18.29], [-4.826, 8.9, 18.228], [-6.178, 4.2, 18.18], [-3.523, 3.545, 18.333], [-1.508, 5.543, 18.324], [-1.411, 1.449, 20.642], [-10.747, 8.797, 20.627], [0.596, 3.458, 20.581], [-8.74, 10.796, 20.58], [-6.065, 10.14, 20.497], [-7.389, 5.449, 20.525], [-4.744, 4.784, 20.538], [-8.073, 8.125, 20.504], [-5.384, 7.44, 20.469], [-2.755, 6.792, 20.527], [-0.06, 6.105, 20.617], [-2.083, 4.122, 20.676]]}}], "notes_on_the_results": {"why_null": "Values of interface_energy_J_per_m2 and interface_energy_with_no_reservoir_J_per_m2 that aren't known to be sound are left out.", "notes": ["in cells 1, 3 and 4 the two interfaces together are rich in the semiconductor's anions, as the search could choose among a face's endings and add atoms; a real contact with fewer to draw on could have another barrier", "in all of its cells the two crystals have mixed, so the interface isn't abrupt: the barrier there is that of the mixed layer found, and not of the contact's own crystal and face, and the interface energy includes the heat of that reaction, as far as this thin cell and short search let it go", "the search could add or remove atoms at the chemical potentials given, as if from a reservoir", "along (001) this ordered alloy is a stack of pure planes, and the search tried only three of each face's four endings, so which parent compound's layer meets the contact, and a surplus of up to a plane, may come from that limit or from only a slight preference"]}, "run_times": ["structure search with the learned potential PET-MAD, 7 runs (122 to 194 atoms): 468 to 665 s each on 16 vCPUs (AMD EPYC, Intel Xeon).", "r²SCAN relaxation in our DFT code, 4 runs (125 to 158 atoms): 140 to 360 s each on 16 vCPUs (AMD EPYC, Intel Xeon).", "r²SCAN single point in our DFT code (155 atoms): 885 s on 60 vCPUs (Intel Xeon).", "r²SCAN single point in our DFT code, 3 runs (125 to 158 atoms): 158 to 233 s each on 16 vCPUs (AMD EPYC, Intel Xeon)."]}